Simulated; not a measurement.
{"formula": "CoF2", "space_group": "P4_2/mnm", "property": "the elastic constants, and the bulk, shear and Young's moduli", "method": {"name": "small strains, starting from the crystal as relaxed in RPBE", "program": "our DFT code", "run_in": "RPBE", "as_run": ["Our DFT code strained the relaxed crystal, in RPBE."], "in_general": "The cell is strained slightly along each independent direction, its atoms are relaxed, and the elastic constants are read from the stresses, in the ground state's own method and magnetic order. The moduli are Hill's means for a dense polycrystal at 0 K. They say how a perfect crystal gives at first, and nothing of when it yields or breaks. Our DFT code, VASP or ABINIT gives the forces and stresses, and our own scripts fit the constants to them. Outside our DFT code they also relax the atoms, and they correct VASP's stress for its cutoff."}, "notes": ["Our DFT code strained the relaxed crystal, in RPBE."], "caution": "Some of these results are doubtful; see the notes after them.", "values": {"bulk_modulus_in_GPa": 85, "shear_modulus_in_GPa": 22, "Young's_modulus_in_GPa": 60}, "structure": {"cell": {"a": 4.832, "c": 3.251}, "sites": [["Co", "2a", 0, 0, 0], ["F", "4f", 0.304, 0.304, 0]], "relaxed_in": "RPBE", "starting_structure": "a measured one from the Crystallography Open Database"}, "notes_on_the_results": {"notes": ["Elastic constants in GPa (atoms relaxed under strains of about 1%, x along a and y in the plane of a and b): C₁₁ = 88.2, C₁₂ = 82.7, C₁₃ = 69.3, C₃₃ = 161, C₄₄ = 30.5, C₆₆ = 66.6.", "A polycrystal, by Hill's mean: bulk modulus 84.8 GPa, shear modulus 21.9 GPa, Young's modulus 60.4 GPa, Poisson's ratio 0.38. The crystal is so anisotropic that the mean is only a rough guide, since Reuss's and Voigt's bounds put the shear modulus between 10.4 and 33.3 GPa."]}, "run_times": {"this_calculation": ["Our DFT code, RPBE relaxation in a fixed cell for the elastic constants, 5 runs (6 atoms, 648 k-points, spin-polarised): from 6 s (1 step) to 36 s (3 steps) on 16 vCPUs, summing to 1.8 min."]}}